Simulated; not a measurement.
{"formula": "Pt4SnSb3", "space_group": "Pmm2", "property": "Mössbauer parameters", "of": {"nucleus": "119Sn"}, "method": {"name": "r²SCAN", "program": "dft", "known_error": "In our tests its isomer shifts missed 27 measured ones by 0.12 mm/s on average, and its splittings were typically a quarter off, and too large for tin(II)."}, "notes": ["The parameters are for atoms at rest. Velocities are for the γ ray of 23.87 keV. The splitting has the sign of eQVzz, for the excited level's tabulated quadrupole moment Q of −132 mb (Stone, IAEA, INDC(NDS)-0833, 2021).", "The isomer shift is against CaSnO₃ or SnO₂, from the density at the nucleus by a straight line that is fitted to the measured shifts of 27 sites. How well it ranks similar crystals hasn't been tested.", "Spin–orbit coupling is left out, which can move the gradients at and beside Pt, Sn and Sb. In our tests it moved some heavy elements' by next to nothing, and Bi's in Bi₂Se₃ by over half."], "values": {"sites": {"Sn": {"isomer_shift_mm_per_s": 1.79, "quadrupole_splitting_mm_per_s": -0.56, "Vzz_1e21_V_per_m2": 6.73, "asymmetry": 0.07, "Vzz_axis": "along b"}}}, "structure": {"cell": {"a": 4.167, "b": 5.505, "c": 7.222}, "sites": [["Pt", "2g", 0, 0.2505, 0], ["Pt", "2h", 0.5, 0.2496, 0.4987], ["Sn", "1a", 0, 0, 0.3321], ["Sb", "1b", 0, 0.5, 0.6641], ["Sb", "1c", 0.5, 0, 0.8329], ["Sb", "1d", 0.5, 0.5, 0.1688]], "relaxed_in": "r²SCAN", "starting_structure": "a guess, made by putting other elements into another crystal's structure, and relaxing or resizing it with learned potentials"}, "ground_state": {"method": "r²SCAN", "program": "dft", "energy_above_hull_meV_per_atom": 8, "magnetic_order": "none"}, "notes_on_the_results": {"notes": ["By Löwdin's projections, Sn's valence shell holds 1.53 s and 2.59 p electrons, of which the p orbital along the axis of Vzz holds 0.82 electrons, and the two across it 0.89 each on average. These counts move charge from anions to cations, so they compare only between sites with like neighbours, and to about 0.03 electron. In our tests an imbalance of under 0.2 electron followed the gradient poorly. In a few test crystals an s electron was worth about +3.6 mm/s of shift, and a p electron −0.4."]}, "run_times": {"this_property": ["r²SCAN single point with electric field gradients, 2 runs (8 atoms): 20 s (1,134 k-points) and 35 s (2,464 k-points) on 16 vCPUs (AMD EPYC).", "r²SCAN single point (8 atoms, 540 k-points): 53 s on 4 vCPUs (AMD EPYC).", "Together these used 18 vCPU-minutes."]}}